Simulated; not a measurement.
{"formula": "InIrO4", "space_group": "P2/c", "property": "magnetic ground state among collinear orders", "method": {"name": "r²SCAN", "program": "The DFT code, and the DFT code for spin–orbit coupling, in r²SCAN's locally collinear form", "known_error": "On oxides and halides that come out as metals without a U in our tests, it told rightly whether a magnet has a net moment or is an antiferromagnet in 25 of 44, and gave moments to 32 of 38 that have no magnetic order. Its competing phases and elements may have used one too. Put on one zero, their energies agreed within 0.13 meV per atom in nine of ten, but about one magnetic run in fifty ended in another state."}, "notes": ["The moments are spins alone, and a site's is that within a sphere whose radius is about 0.4 of its atom's shortest bond. That holds only a third to three quarters of a 4d or 5d ion's spin.", "A label such as O1 counts that element's sites, in the structure's order.", "The values with spin–orbit coupling rest on a further run, with no atom moved and the spins started along c. All the others leave it out.", "Without a U, r²SCAN can turn an insulating oxide or halide with moments into a metal.", "The magnetic orders were compared without spin–orbit coupling, which is strong on Ir, and can change which is lowest.", "r²SCAN can give a metal moments that are too large, or that the real one lacks, and can choose the wrong order."], "caution": "Some of these results are doubtful; see the notes after them.", "values": {"magnetic_order": "antiferromagnetic", "kind_of_order_is_decided_in_this_method": true, "net_moment_μB_per_formula_unit": 0.0, "site_moments_μB": {"Ir": [0.7, -0.7], "O1": [0.16, -0.16], "O2": [0.15, -0.15]}, "with_spin_orbit": {"sizes_of_spin_moments_μB": {"Ir": 0.59, "O": {"from": 0.12, "to": 0.14}}}, "without_it_on_the_same_k_points": {"sizes_of_spin_moments_μB": {"Ir": 0.7, "O": 0.16}}, "list_of_orders": [{"order": "the ground state's order (spins opposed in none of the Ir–Ir pairs at 3.14 Å, all at 4.62 Å and all at 4.89 Å)", "energy_meV_per_magnetic_atom": -15.1}, {"order": "spins opposed in none of the Ir–Ir pairs at 3.14 Å, none at 4.62 Å and all at 4.89 Å", "energy_meV_per_magnetic_atom": -11.4}, {"order": "spins opposed in none of the Ir–Ir pairs at 3.14 Å, all at 4.62 Å and none at 4.89 Å", "energy_meV_per_magnetic_atom": -10.9}, {"order": "parallel spins", "energy_meV_per_magnetic_atom": 0}, {"order": "spins opposed in all of the Ir–Ir pairs at 3.14 Å, all at 4.62 Å and none at 4.89 Å", "energy_meV_per_magnetic_atom": 30}]}, "structure": {"cell": {"a": 4.616, "b": 5.768, "c": 5.313, "beta": 92.75}, "sites": [["In", "2e", 0, 0.1615, 0.25], ["Ir", "2f", 0.5, 0.6448, 0.25], ["O", "4g", 0.2467, 0.1269, 0.596], ["O", "4g", 0.2839, 0.3967, 0.0607]], "relaxed_in": "r²SCAN", "starting_structure": "a calculated one from the Open Quantum Materials Database"}, "ground_state": {"method": "r²SCAN", "program": "The DFT code, and the DFT code for spin–orbit coupling, in r²SCAN's locally collinear form", "energy_above_hull_meV_per_atom": 81}, "notes_on_the_results": {"notes": ["By their coarse meshes of k-points, the list's energies can be several meV off.", "Another structure of this formula, one from OQMD in space group P2_1/c, lies 56 meV per atom below the crystal.", "Spins are parallel out to 3.14 Å, and opposed in all of the Ir–Ir pairs at 4.62 Å and in all at 4.88 Å. The spins form (110) layers 1.0 to 2.6 Å apart, two up and two down.", "This is the lowest state found from 13 collinear starts. The list's distances and energies, per Ir, are from rougher runs with fewer k-points, on the structure relaxed from parallel spins. With the two compared states relaxed and with the full k-points, this state lies 17.4 meV per Ir below parallel spins. The list leaves out further states, from +31 up.", "By the formula's charges, its Ir has four 5d electrons, and in an octahedron spin–orbit coupling usually leaves such an ion with no moment (J = 0). So the real crystal may well have no moments on Ir, and no order of them. In our tests K₂OsBr₆ and Ba₂YIrO₆ kept their moments even with the coupling, though both are really non-magnetic (Warzanowski et al., doi:10.1103/PhysRevB.108.125120, 2023; and Hammerath et al., arXiv:1707.06027, 2017).", "The run with the coupling was started afresh, and also from larger moments. The starts ended within 0.1 meV per atom of each other, and the first is given. The spins' common axis was held where it started, and another may be lower in energy.", "With spin–orbit coupling, Ir's spin density can point many ways within each atom, and r²SCAN has no unique form for that. The run with it takes the locally collinear form, which follows the spin's direction at each point. The gap and Ir's spin can depend strongly on that choice, and on the code. The projected form, which is the DFT code's default and takes only the spin along one axis, tends to give narrower gaps, and the multicollinear form wider ones. None is known to be the most accurate.", "The integral of the spin density's size, whatever its direction, is 1.50 μB per formula unit with the coupling and 1.79 without it."]}}